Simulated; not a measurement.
{"formula": "Hf2Co3Ru", "space_group": "R-3m", "property": "optical response and colour of a metal", "method": {"name": "r²SCAN", "program": "dft", "known_error": "In our tests on 21 metals, its reflectance near 633 nm missed the measured one by 4 percentage points in the median, but by 19 to 28 in copper, TiN and AuAl₂, and in an earlier test by 38 in VN."}, "notes": ["The spectrum is that of independent particles, without local fields or spin–orbit coupling. The free electrons' damping isn't calculated, but taken as 0.1 eV. The transitions between bands are smeared by 0.1 eV, and their lifetimes, which would smooth peaks and dips, are left out.", "A reflectance is a flat surface's at normal incidence, and the colour is that of its mirror reflection in daylight. They and ε are means over polarisations. The film is free-standing and has that mean ε, and the sunlight is AM1.5G. The sphere is far smaller than the wavelength, and a value for a range is a mean over photon energy.", "These are the figures of the magnetic order that is given, and can change much with that order. The plasma energy and colour can be far off if the moments are false.", "The lowest plasmon is taken as the first energy at which ε₁ rises through zero with an ε₂ under 2, or under 5 if that zero is sharp. The strongest peak of energy loss can lie far higher. Over 8 eV ε₁ often grazes zero, so the plasmon can be many eV wide, and another zero could have counted. Its energy hasn't been tested against measurement.", "The remaining notes are on the crystal's structure and ground state.", "r²SCAN puts the magnetic metals Cr, Fe and Co too low in energy beside many of their compounds, so one that has been made can seem unstable, most of all where that element is among its competing phases.", "r²SCAN can give a metal moments that are too large, or that the real one lacks, and can choose the wrong order."], "structure": {"cell": {"a": 4.888, "c": 12.524}, "sites": [["Hf", "6c", 0, 0, 0.3773], ["Ru", "3a", 0, 0, 0], ["Co", "9d", 0.5, 0, 0.5]], "relaxed_in": "r²SCAN", "starting_structure": "a guess, made by putting other elements into a known structure and scaling its cell"}, "values": {"unscreened_plasma_energy_of_free_electrons_eV": 3.75, "least_unscreened_plasma_energy_over_polarisations_eV": 3.65, "polarisation_of_plasmon_and_onset": "none, as they are those of the mean ε", "lowest_plasmon_eV": 16.72, "interband_onset_eV": null, "reflectance_percent": {"450 nm": 62, "550 nm": 61, "633 nm": 60, "650 nm": 60}, "permittivity_at_633_nm": {"ε1": 1.7, "ε2": 31}, "interband_ε2": {"0.5 eV": 63, "0.75 eV": 54, "1 eV": 53, "1.25 eV": 43, "1.5 eV": 33, "2 eV": 31, "3 eV": 17, "5 eV": 8.4}, "colour_CIELAB": {"L*": 82, "a*": -1, "b*": -1, "C*": 1}, "sunlight_absorbed_by_an_opaque_piece_percent": 37, "daylight_through_a_10_nm_film_percent": 14, "width_of_hyperbolic_range_eV": 0.0, "absorption_of_a_small_sphere_in_water_um2_per_um3": {"400 to 700 nm": 11, "700 to 1350 nm": 3.7}, "mean_interband_ε2_from_800_to_2500_nm": 49}, "ground_state": {"method": "r²SCAN", "program": "dft", "energy_above_hull_meV_per_atom": 123, "magnetic_order": "ferromagnetic"}, "notes_on_the_results": {"notes": ["The free electrons' plasma energy is 3.75 eV (3.7 across c and 3.9 along c). The mean ε₁ first rises through zero at 0.58 eV, but with an ε₂ of 66 that is too damped to count as a plasmon. The lowest zero that is sharp, or has little loss, is the plasmon at 16.72 eV.", "The mean ε₂ of the transitions between bands is already over 1 at 0.3 eV, the lowest energy that is looked at, so no onset is given. A clear window, in which it stays under 1 just above the plasmon, is looked for only where the plasmon lies under 5 eV.", "The absorption of a small sphere of it in water has no strong, clear peak between 0.5 and 5 eV, but rises to 63 μm² per μm³ by 5 eV. The sphere's plasmon needs ε₁ near −3.5 and a small ε₂.", "From 1.16 eV to 1.57 eV, ε₁ is negative for one polarisation and positive for another, and that is the widest of several such stretches. But to count as hyperbolic it has to be larger in size than ε₂ in both, and no such range is 0.05 eV wide. Within that stretch it comes nearest at 1.31 eV, where ε is −2.0 + 43i across c and 1.9 + 38i along c."]}, "run_times": {"this_property": ["r²SCAN single point with independent-particle optics (6 atoms, 1,024 k-points, 122 bands, k·p interpolation between the k-points, spin-polarised): 2.6 min on 4 vCPUs (AMD EPYC)."]}}